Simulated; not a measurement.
{"formula": "Pr3InO", "space_group": "Pm-3m", "property": "plasma frequency and Fermi velocity", "method": {"name": "r²SCAN", "program": "Our DFT code and BoltzTraP2 26.3.1", "known_error": "In our tests on 28 metals, its plasma frequencies missed the measured ones by 13% in the median and were mostly too high, most of all in the magnets Fe and FeSn, at 1.7 and 2.6 times the measured."}, "notes": ["BoltzTraP2 interpolated the bands from 84 irreducible k-points. The sums over the Fermi surface are at 300 K, without spin–orbit coupling. The plasma frequency is Drude's, unscreened. All electrons are taken to have one mean free path λ, which isn't calculated. Correlations that make electrons heavier are left out.", "The remaining notes are on the crystal's structure and ground state.", "Pr is calculated as trivalent, with its 4f electrons held in the core, so their moment and levels are left out. Its PAW file is pslibrary's, regenerated with an added f projector that was set by agreement with VASP."], "structure": {"cell": {"a": 5.02}, "sites": [["Pr", "3c", 0, 0.5, 0.5], ["In", "1a", 0, 0, 0], ["O", "1b", 0.5, 0.5, 0.5]], "relaxed_in": "r²SCAN", "starting_structure": "a measured one from the Crystallography Open Database"}, "values": {"plasma_frequency_eV": 3.88, "rms_fermi_velocity_1e5_m_per_s": 5.67, "resistivity_times_mean_free_path_1e-16_ohm_m2": 18.6}, "ground_state": {"method": "r²SCAN", "program": "our DFT code", "energy_above_hull_meV_per_atom": 0, "magnetic_order_without_4f_moments": "none"}, "notes_on_the_results": {"notes": ["On their own k-mesh, these sums have 0.45 states per eV and atom at the Fermi level."]}, "run_times": {"this_property": ["Our DFT code, r²SCAN single point with band energies, 3 runs (5 atoms, 500 k-points): from 7 s (bands at 35 k-points) to 12 s (bands at 320 k-points) on 4 vCPUs (AMD EPYC), summing to 27 s.", "BoltzTraP2, band interpolation and Boltzmann transport, 2 runs (5 atoms): 4 s (3 bands, 35 irreducible k-points) and 6 s (5 bands, 84 irreducible k-points) on 4 vCPUs (AMD EPYC).", "Together these used 2.5 vCPU-minutes."]}}